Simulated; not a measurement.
{"formula": "MgTiO3", "space_group": "R-3", "property": "the optical frequencies, with the atoms that move in each", "method": {"name": "lattice dynamics at Γ, starting from the crystal as relaxed in vdW-DF2", "program": "VASP 6.6.1", "run_in": "vdW-DF2", "as_run": ["VASP calculated the vibrations at Γ from displacements in vdW-DF2, for the relaxed crystal."], "in_general": "The harmonic frequencies at the zone centre of the primitive cell are calculated in the ground state's own method and magnetic order, for a metal or an insulator. They leave out the longitudinal shift, anharmonicity and the rest of the zone, so they can't show that a crystal is stable. Against 15 or more crystals' measurements, r²SCAN's and HSE06's highest frequency was typically 2 or 3% off, more if soft. Our DFT code gives the force constants, or VASP the forces on displaced atoms, from which our own scripts take them. The scripts impose the crystal's symmetry and the acoustic sum rule, and find the modes."}, "notes": ["VASP calculated the vibrations at Γ from displacements in vdW-DF2, for the relaxed crystal."], "structure": {"cell": {"a": 5.15, "c": 14.199}, "sites": [["Mg", "6c", 0, 0, 0.1454], ["Ti", "6c", 0, 0, 0.3574], ["O", "18f", 0.0161, 0.3696, 0.9197]], "relaxed_in": "vdW-DF2", "starting_structure": "a measured one from the Crystallography Open Database"}, "values": {"lowest_optical_vibration_at_Γ_in_cm⁻¹": 212, "highest_vibration_at_Γ_without_the_longitudinal_shift_in_cm⁻¹": 677}, "notes_on_the_results": {"notes": ["Optical vibrations at Γ in cm⁻¹, each with the element that has the largest share of its kinetic energy: 212 (72% Ti), 239 (×2, 50% O), 266 (×2, 75% O), 286 (72% Mg), 287 (52% O), 299 (×2, 60% O), 302 (×2, 59% Mg), 326 (×2, 74% Mg), 383 (99% O), 387 (51% O), 418 (×2, 93% O), 455 (×2, 62% O), 459 (99% O), 463 (65% O), 519 (×2, 85% O), 613 (×2, 84% O), 667 (92% O), 677 (98% O). In a polar crystal these are the transverse frequencies.", "Each element's frequency in cm⁻¹, if one of its atoms moved in every primitive cell, all in step, with the other atoms held, as a root mean square over sites and directions: Mg 298, Ti 335 and O 442. The root mean square of all the frequencies at Γ, with the three acoustic ones as zero, is 397 cm⁻¹."]}, "run_times": {"this_calculation": ["VASP, vdW-DF2 forces in one displaced cell for Γ phonons, 10 runs (10 atoms, 98 k-points): 2.0 to 2.5 min each on 16 vCPUs, summing to 21 min."]}}